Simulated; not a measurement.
{"series": "Ions by the loss of Me from SiMeₙ(OMe), in the gas", "what_changes": "the number of Me ligands, n", "about": "These values are gathered from the members' own records, and the series may have further members that aren't given here. A pair of members is compared in the methods that have both. The methods disagree on it if two put it in opposite orders, each by more than any stated margin, and it's otherwise too close to tell if one is within that margin. Signs are counted likewise. A percentage is null where the mean size is within the margin. Agreement between methods doesn't show that they're right.", "quantities": [{"quantity": "the threshold at 0 K of dissociative attachment, with the electron on what is lost, in eV", "methods_and_checks": ["A threshold is the least energy that an electron has to bring for the parts at rest, with no barrier or resonance calculated, and a negative one means that the step gives out energy. Single points in PySCF, in a triple-zeta basis with diffuse functions (quadruple zeta for CCSD(T)), on ωB97X-D3(BJ) structures, with a shared spin–orbit shift and, unless the value is vertical, zero-point energy. A member may never have been made. Each ion has the lowest form that any start reached. Other isomers weren't searched for, and may lie lower. Thresholds of attachment aren't checked against measurements."], "members": [{"member": "e⁻ + SiMe(OMe) → Si(OMe) + CH3⁻", "ωB97M-V": 3.18, "PBE0-D3(BJ)": 3.14, "r²SCAN-D4": 3.05, "B2GP-PLYP-D3(BJ)": 3.11, "CCSD(T)": 3.09}, {"member": "e⁻ + SiMe2(OMe) → SiMe(OMe) + CH3⁻", "ωB97M-V": 2.02, "PBE0-D3(BJ)": 2.4, "r²SCAN-D4": 2.42, "B2GP-PLYP-D3(BJ)": 2.22, "CCSD(T)": 2.1}, {"member": "e⁻ + SiMe3(OMe) → SiMe2(OMe) + CH3⁻", "ωB97M-V": 4.01, "PBE0-D3(BJ)": 3.9, "r²SCAN-D4": 3.78, "B2GP-PLYP-D3(BJ)": 3.94, "CCSD(T)": 3.93}], "agreement": {"margin": 0.05, "all methods": {"on_each_member's_sign": {"agree": 3, "disagree": 0}, "on_each_pair's_order": {"agree": 3, "disagree": 0}}, "PBE0-D3(BJ) against ωB97M-V": {"on_each_member's_sign": {"agree": 3, "disagree": 0}, "on_each_pair's_order": {"agree": 3, "disagree": 0}, "mean_difference": 0.0767, "mean_absolute_difference_as_percent_of_the_mean_size": 5.8, "mean_absolute_difference_in_changes_between_members_as_percent_of_their_mean_size": 24.6}, "r²SCAN-D4 against ωB97M-V": {"on_each_member's_sign": {"agree": 3, "disagree": 0}, "on_each_pair's_order": {"agree": 3, "disagree": 0}, "mean_difference": 0.0133, "mean_absolute_difference_as_percent_of_the_mean_size": 8.3, "mean_absolute_difference_in_changes_between_members_as_percent_of_their_mean_size": 31.7}, "B2GP-PLYP-D3(BJ) against ωB97M-V": {"on_each_member's_sign": {"agree": 3, "disagree": 0}, "on_each_pair's_order": {"agree": 3, "disagree": 0}, "mean_difference": 0.02, "mean_absolute_difference_as_percent_of_the_mean_size": 3.7, "mean_absolute_difference_in_changes_between_members_as_percent_of_their_mean_size": 13.6}, "CCSD(T) against ωB97M-V": {"on_each_member's_sign": {"agree": 3, "disagree": 0}, "on_each_pair's_order": {"agree": 3, "disagree": 0}, "mean_difference": -0.03, "mean_absolute_difference_as_percent_of_the_mean_size": 2.7, "mean_absolute_difference_in_changes_between_members_as_percent_of_their_mean_size": 8.5}}}, {"quantity": "the threshold at 0 K of dissociative ionisation, in eV", "methods_and_checks": ["A threshold is the least energy that an electron has to bring for the parts at rest, with no barrier or resonance calculated, and a negative one means that the step gives out energy. Single points in PySCF, in a triple-zeta basis with diffuse functions (quadruple zeta for CCSD(T)), on ωB97X-D3(BJ) structures, with a shared spin–orbit shift and, unless the value is vertical, zero-point energy. A member may never have been made. Each ion has the lowest form that any start reached. Other isomers weren't searched for, and may lie lower. The check that follows covers only the members that are marked as within it. On 16 measured thresholds of dissociative ionisation (of halomethanes, three hydrides and three carbonyls), ωB97M-V is off by a mean of 0.25 eV (2.1%), which passes the limit of 3% that was set beforehand, as do its trends."], "members": [{"member": "e⁻ + SiMe(OMe) → Si(OMe)⁺ + CH3 + 2 e⁻", "ωB97M-V": 9.25, "PBE0-D3(BJ)": 9.42, "r²SCAN-D4": 9.29, "B2GP-PLYP-D3(BJ)": 9.21, "CCSD(T)": 9.35}, {"member": "e⁻ + SiMe2(OMe) → SiMe(OMe)⁺ + CH3 + 2 e⁻", "ωB97M-V": 10.0, "PBE0-D3(BJ)": 10.1, "r²SCAN-D4": 9.95, "B2GP-PLYP-D3(BJ)": 9.98, "CCSD(T)": 10.14}, {"member": "e⁻ + SiMe3(OMe) → SiMe2(OMe)⁺ + CH3 + 2 e⁻", "ωB97M-V": 9.9, "PBE0-D3(BJ)": 9.86, "r²SCAN-D4": 9.73, "B2GP-PLYP-D3(BJ)": 9.81, "CCSD(T)": 9.97}], "agreement": {"margin": 0.05, "all methods": {"on_each_member's_sign": {"agree": 3, "disagree": 0}, "on_each_pair's_order": {"agree": 3, "disagree": 0}}, "PBE0-D3(BJ) against ωB97M-V": {"on_each_member's_sign": {"agree": 3, "disagree": 0}, "on_each_pair's_order": {"agree": 3, "disagree": 0}, "mean_difference": 0.0767, "mean_absolute_difference_as_percent_of_the_mean_size": 1.1, "mean_absolute_difference_in_changes_between_members_as_percent_of_their_mean_size": 28.0}, "r²SCAN-D4 against ωB97M-V": {"on_each_member's_sign": {"agree": 3, "disagree": 0}, "on_each_pair's_order": {"agree": 3, "disagree": 0}, "mean_difference": -0.06, "mean_absolute_difference_as_percent_of_the_mean_size": 0.9, "mean_absolute_difference_in_changes_between_members_as_percent_of_their_mean_size": 28.0}, "B2GP-PLYP-D3(BJ) against ωB97M-V": {"on_each_member's_sign": {"agree": 3, "disagree": 0}, "on_each_pair's_order": {"agree": 3, "disagree": 0}, "mean_difference": -0.05, "mean_absolute_difference_as_percent_of_the_mean_size": 0.5, "mean_absolute_difference_in_changes_between_members_as_percent_of_their_mean_size": 9.3}, "CCSD(T) against ωB97M-V": {"on_each_member's_sign": {"agree": 3, "disagree": 0}, "on_each_pair's_order": {"agree": 3, "disagree": 0}, "mean_difference": 0.103, "mean_absolute_difference_as_percent_of_the_mean_size": 1.1, "mean_absolute_difference_in_changes_between_members_as_percent_of_their_mean_size": 9.3}}}, {"quantity": "the threshold at 0 K of dissociative attachment, with the electron on what remains, in eV", "methods_and_checks": ["A threshold is the least energy that an electron has to bring for the parts at rest, with no barrier or resonance calculated, and a negative one means that the step gives out energy. Single points in PySCF, in a triple-zeta basis with diffuse functions (quadruple zeta for CCSD(T)), on ωB97X-D3(BJ) structures, with a shared spin–orbit shift and, unless the value is vertical, zero-point energy. A member may never have been made. Each ion has the lowest form that any start reached. Other isomers weren't searched for, and may lie lower. Thresholds of attachment aren't checked against measurements."], "members": [{"member": "e⁻ + SiMe(OMe) → Si(OMe)⁻ + CH3", "ωB97M-V": 2.87, "PBE0-D3(BJ)": 2.5, "r²SCAN-D4": 2.28, "B2GP-PLYP-D3(BJ)": 2.68, "CCSD(T)": 2.68}, {"member": "e⁻ + SiMe2(OMe) → SiMe(OMe)⁻ + CH3", "ωB97M-V": 2.08, "PBE0-D3(BJ)": 2.11, "r²SCAN-D4": 1.99, "B2GP-PLYP-D3(BJ)": 2.12, "CCSD(T)": 2.05}, {"member": "e⁻ + SiMe3(OMe) → SiMe2(OMe)⁻ + CH3", "ωB97M-V": 3.03, "PBE0-D3(BJ)": 3.0, "r²SCAN-D4": 2.87, "B2GP-PLYP-D3(BJ)": 3.03, "CCSD(T)": 2.98}], "agreement": {"margin": 0.05, "all methods": {"on_each_member's_sign": {"agree": 3, "disagree": 0}, "on_each_pair's_order": {"agree": 3, "disagree": 0}}, "PBE0-D3(BJ) against ωB97M-V": {"on_each_member's_sign": {"agree": 3, "disagree": 0}, "on_each_pair's_order": {"agree": 3, "disagree": 0}, "mean_difference": -0.123, "mean_absolute_difference_as_percent_of_the_mean_size": 5.4, "mean_absolute_difference_in_changes_between_members_as_percent_of_their_mean_size": 42.1}, "r²SCAN-D4 against ωB97M-V": {"on_each_member's_sign": {"agree": 3, "disagree": 0}, "on_each_pair's_order": {"agree": 3, "disagree": 0}, "mean_difference": -0.28, "mean_absolute_difference_as_percent_of_the_mean_size": 10.5, "mean_absolute_difference_in_changes_between_members_as_percent_of_their_mean_size": 52.6}, "B2GP-PLYP-D3(BJ) against ωB97M-V": {"on_each_member's_sign": {"agree": 3, "disagree": 0}, "on_each_pair's_order": {"agree": 3, "disagree": 0}, "mean_difference": -0.05, "mean_absolute_difference_as_percent_of_the_mean_size": 2.9, "mean_absolute_difference_in_changes_between_members_as_percent_of_their_mean_size": 24.2}, "CCSD(T) against ωB97M-V": {"on_each_member's_sign": {"agree": 3, "disagree": 0}, "on_each_pair's_order": {"agree": 3, "disagree": 0}, "mean_difference": -0.09, "mean_absolute_difference_as_percent_of_the_mean_size": 3.4, "mean_absolute_difference_in_changes_between_members_as_percent_of_their_mean_size": 16.8}}}]}